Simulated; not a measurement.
{"formula": "Sr2VN3", "space_group": "C2/c", "property": "lattice thermal conductivity", "of": {"temperature_K": 600}, "method": {"name": "the phonons' Boltzmann equation with three-phonon, four-phonon and isotope scattering, and wave-like tunnelling between branches, on forces from r²SCAN", "program": "The DFT code, phono3py 4.13 and FourPhonon 1.3, with our own scripts for the force constants", "known_error": "In our test of r²SCAN near 300 K on 7 crystals with such strongly damped phonons, it was typically a factor of 1.4 from the measured value, and mostly too low."}, "notes": ["The crystal is taken as perfectly ordered, and any mixing of its elements on one kind of site, as in a solid solution, would usually lower the conductivity, and greatly if their masses differ widely.", "The conductivity is a mean over directions, for the perfect lattice as it is at 0 K, whether or not that survives to this temperature.", "The force constants were fitted to the forces in 70 randomly displaced supercells, with Born charges found by perturbation theory with r²SCAN.", "The strongest bonds set the cubic forces' share, which says little of a loosely held atom.", "The carriers' medians are weighted by the heat that each mode carries, and that of the free path needn't be the product of the other two. These medians follow whichever modes still carry the heat, so more scattering can raise them.", "Branches are counted from the lowest at each wavevector.", "The phonons' mesh has 270 wavevectors, and a listed mode's share of the heat is that of all its equivalent wavevectors together. The modes nearest Γ also stand for the longer waves that the mesh misses, so their shares, and those of the lowest frequencies, depend on the mesh. The four-phonon rates are sampled at random, so the lifetime and share of a mode that is scattered mostly that way can be far off.", "Tunnelling between branches is in the conductivity, and is left out of the shares of the heat and of the medians.", "The grains' walls are taken to scatter every phonon. The values by axis within one grain have the bulk crystal's tunnelling.", "An element's sites are numbered in the order in which the structure lists them.", "Wavevectors q are in the reciprocal axes of the conventional cell.", "The remaining notes are on the crystal's structure and ground state.", "The gap in r²SCAN is typically 20 to 30% too narrow, by our tests."], "caution": "Some of these results are doubtful; see the notes after them.", "values": {"conductivity_W_per_m_K": 1.2, "conductivity_by_axis_W_per_m_K": {"a": 1.5, "b": 0.95, "c": 1.1}, "isotopically_pure_conductivity_W_per_m_K": 1.2, "conductivity_in_100_nm_grains_W_per_m_K": 1.1, "conductivity_by_axis_within_one_100_nm_grain_W_per_m_K": {"a": 1.5, "b": 0.86, "c": 1.0}, "frequency_below_which_heat_is_carried_in_100_nm_grains_cm-1": {"50%": 106, "90%": 454}, "percent_of_heat_by_the_lowest_three_branches_in_100_nm_grains": 36, "lattice_thermal_diffusivity_mm2_per_s": 0.49, "isochoric_heat_capacity_MJ_per_m3_K": 2.39, "heat_carriers": {"median_free_path_nm": 1.1, "median_speed_km_per_s": 2.5, "median_lifetime_ps": 0.72, "percent_of_heat_capacity_that_carries_half_the_heat": 3.9}, "frequency_below_which_heat_is_carried_cm-1": {"50%": 89, "90%": 449}, "percent_of_heat_by_frequency_cm-1": {"0 to 100": 52, "100 to 200": 13, "200 to 300": 11, "300 to 400": 9, "400 to 500": 6, "500 to 600": 1, "600 to 700": 0, "700 to 800": 3, "over 800": 5}, "percent_of_heat_by_branch": {"1": 8, "2": 24, "3": 9, "4": 3, "5": 3, "6": 2, "7 to 72": 51}, "modes_that_carry_the_most_heat": [{"branch": 2, "at": "q = (0, 1/5, 0)", "equivalent_wavevectors": 2, "frequency_cm-1": 19, "speed_km_per_s": 3.1, "lifetime_ps": 32, "percent_of_heat": 5.6}, {"branch": 2, "at": "q = (0, 0, 1/3)", "equivalent_wavevectors": 2, "frequency_cm-1": 28, "speed_km_per_s": 3.2, "lifetime_ps": 13, "percent_of_heat": 4.2}, {"branch": 2, "at": "q = (0, 1/5, 1/3)", "equivalent_wavevectors": 4, "frequency_cm-1": 40, "speed_km_per_s": 3.7, "lifetime_ps": 4.4, "percent_of_heat": 2.9}, {"branch": 2, "at": "q = (1/9, 1/5, 0)", "equivalent_wavevectors": 4, "frequency_cm-1": 32, "speed_km_per_s": 3.5, "lifetime_ps": 5.3, "percent_of_heat": 2.3}, {"branch": 3, "at": "q = (0, 1/5, 0)", "equivalent_wavevectors": 2, "frequency_cm-1": 35, "speed_km_per_s": 5.6, "lifetime_ps": 3.0, "percent_of_heat": 1.7}, {"branch": 3, "at": "q = (1/9, 0, 0)", "equivalent_wavevectors": 2, "frequency_cm-1": 38, "speed_km_per_s": 5.4, "lifetime_ps": 2.5, "percent_of_heat": 1.5}, {"branch": 2, "at": "q = (0, 2/5, 0)", "equivalent_wavevectors": 2, "frequency_cm-1": 37, "speed_km_per_s": 2.9, "lifetime_ps": 8.4, "percent_of_heat": 1.1}, {"branch": 2, "at": "q = (2/9, 1/5, 0)", "equivalent_wavevectors": 4, "frequency_cm-1": 46, "speed_km_per_s": 3.7, "lifetime_ps": 2.5, "percent_of_heat": 1.1}], "heat_capacity_weighted_anharmonic_linewidth_percent_of_frequency": 7.4, "cubic_forces_at_classical_thermal_displacements_percent_of_harmonic": 20, "four_phonon_percent_of_heat_carrying_phonons_scattering": 28, "tunnelling_percent_of_conductivity": 46}, "structure": {"cell": {"a": 5.703, "b": 10.987, "c": 12.296, "beta": 90.75}, "sites": [["Sr", "8f", 0.2456, 0.1109, 0.4228], ["Sr", "8f", 0.2464, 0.1973, 0.8539], ["V", "8f", 0.2449, 0.4978, 0.3359], ["N", "4e", 0, 0.0237, 0.25], ["N", "4e", 0, 0.5516, 0.25], ["N", "8f", 0.2239, 0.3399, 0.3666], ["N", "8f", 0.2394, 0.0894, 0.0467]], "relaxed_in": "r²SCAN", "starting_structure": "a calculated one from the Materials Project"}, "ground_state": {"method": "r²SCAN", "program": "dft", "energy_above_hull_meV_per_atom": 0, "magnetic_order": "none"}, "notes_on_the_results": {"notes": ["The conductivity would be 28% higher without four-phonon scattering, and 1% lower in the relaxation-time approximation.", "Our own correction for the longest sound waves, which phono3py's mesh samples poorly, gives 6% of the conductivity.", "Tunnelling isn't calculated again for the mean values without four-phonon scattering, with one isotope of each element and in grains, but is held at 0.54 W/(m K).", "By the fitted force constants, the lowest optical mode at Γ is 56 cm⁻¹, moving the atoms mostly along a, with 63% of its kinetic energy on Sr (39% on Sr1 and 24% on Sr2) and 30% on N (15% on N3); and the lowest mode of the waves that double the cell, at q = (0, 0, 1/2), is 33 cm⁻¹, moving the atoms mostly along a, with 65% of its kinetic energy on Sr (37% on Sr1 and 29% on Sr2), 21% on N and 14% on V. Under 40 cm⁻¹ the fit can be off by tens of cm⁻¹, and can hide a weak instability.", "At 600 K its phonons are strongly damped. Heat then also shifts their frequencies, which is left out, and can change the value by a third or more.", "A separate calculation of its harmonic spectrum, by frozen waves, found no imaginary mode at its own wavevectors."]}, "run_times": {"this_property": ["Drawing of randomly displaced supercells: 2 s on 4 vCPUs (Intel Xeon).", "r²SCAN single point, 74 runs: from 13 s (72 atoms, 6 k-points) to 65 s (120 atoms, 6 k-points) on 16 vCPUs (AMD EPYC), summing to 39 min.", "r²SCAN DFPT permittivity and Born charges with their ground state (24 atoms, 48 k-points, further k-points of its own for the field's response): 57 s on 16 vCPUs (AMD EPYC).", "phono3py and FourPhonon, phonon Boltzmann transport with three-phonon scattering and randomly sampled four-phonon processes, after a fit of force constants to given forces (24 atoms, 270 three-phonon q-points): 9.0 min on 16 vCPUs (AMD EPYC).", "Together these used 13 vCPU-hours."]}}